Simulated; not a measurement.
{"formula": "CsSbS2", "space_group": "P2_1/c", "property": "relaxed structure and ground state", "method": {"name": "r²SCAN+D3", "program": "dft", "in_general": "The crystal is relaxed with density functional theory in a plane-wave PAW code, using r²SCAN+D3, with spin. That is r²SCAN, a meta-GGA functional, with the D3(BJ) correction for dispersion forces. DFT starts from a learned potential's guess (PET-MAD or PET-OMat) where that lies near the starting structure, and from the starting structure too where the guess goes far. A few collinear magnetic orders are tried wherever a moment survives, and the relaxation keeps the starting symmetry unless such an order lowers it. All this is at 0 K, for perfectly ordered crystals, without zero-point energy, spin–orbit coupling or a Hubbard U. D3 adds an attraction between pairs of atoms, whose strength goes by their elements and their numbers of neighbours. It is used with Becke–Johnson damping and without its three-body term. D4 has one, but its pair terms differ too, since they depend on charges and have other fitted numbers. In the binding between layers, chains or molecules, that difference outweighed the triples in about half of 38 crystals that we compared. For some elements the pairs' strength can change abruptly with the number of neighbours, which put steps of up to 75 meV per atom in the energies of their measured crystals as we scaled the cells. Such steps turned up with Cr, Mn, Fe, Co, Ni, Ge, Mo, Tc, Ru, Pd, In, Sn, W, Re, Tl and Pb, though seldom with some of them."}, "values": {"volume_Å3_per_atom": 32.42, "density_g_per_cm3": 4.08, "formation_energy_eV_per_atom": -0.886, "band_gap_eV": 2.2, "least_direct_gap_eV": 2.36, "magnetic_order": "none"}, "structure": {"cell": {"a": 7.608, "b": 9.809, "c": 7.108, "beta": 102.04}, "sites": [["Cs", "4e", 0.1542, 0.0699, 0.2885], ["Sb", "4e", 0.4051, 0.666, 0.358], ["S", "4e", 0.1879, 0.7456, 0.5459], ["S", "4e", 0.3156, 0.0662, 0.8027]], "relaxed_in": "r²SCAN+D3", "starting_structure": "a measured one from the Crystallography Open Database", "before_relaxation": {"space_group": "P2_1/c", "cell": {"a": 7.715, "b": 9.784, "c": 7.059, "beta": 101.44}, "sites": [["Cs", "4e", 0.1556, 0.0738, 0.2877], ["Sb", "4e", 0.3987, 0.6651, 0.3505], ["S", "4e", 0.1885, 0.7451, 0.5447], ["S", "4e", 0.3118, 0.0662, 0.8022]]}}, "measured": ["Measured at an unlisted temperature: a = 7.715 Å, b = 9.784 Å, c = 7.059 Å and β = 101.44° (Doklady Akademii Nauk SSSR 251, 603, 1980; COD 1530125). The relaxed volume is 0.7% smaller. In the measured cell, the relaxed fractional coordinates put every atom within 0.07 Å of its measured place."], "notes_on_the_results": {"notes": ["Relaxed CsSbS₂: space group P2_1/c, 16 atoms in the primitive cell, 32.42 Å³ per atom, 4.08 g/cm³", "Neighbours: Cs has 8 S at 3.57 to 3.90 Å and 1 Sb at 3.83 Å [1 more S at 4.42 Å]. Sb has 4 S (3 at 2.39 to 2.62 and 1 at 3.03 Å) [SbS₄, with angles of 87 to 175°]. S1 has 2 Sb at 2.46 and 2.62 Å (101° apart) and 4 Cs (1 at 3.57, 2 at 3.58 and 1 at 3.65 Å). S2 has 2 Sb at 2.39 and 3.03 Å (93° apart) and 4 Cs at 3.60 to 3.90 Å. The shortest Sb–Sb distance is 3.92 Å.", "Formation energy: −0.886 eV per atom, from bcc Cs (space group Im-3m), rhombohedral Sb (space group R-3m) and orthorhombic S₈ (space group Fddd).", "Magnetism: no moments survive from a start with parallel spins.", "Band gap (r²SCAN+D3): 2.20 eV, indirect, from a point near k = (0.05, 0, 0.34) to a point near k = (0.27, 0, 0). The least direct gap is 2.36 eV, at a point near k = (0.46, 0.31, 0.01). Here k is in the reciprocal axes of the conventional cell."]}, "run_times": {"this_calculation": ["r²SCAN+D3 single point (16 atoms, 20 k-points, spin-polarised): 32 s on 4 vCPUs (Intel Xeon).", "r²SCAN+D3 single point (16 atoms, 72 k-points): 14 s on 16 vCPUs (Intel Xeon).", "r²SCAN+D3 relaxation (16 atoms, 20 k-points, 9 steps): 13 s on 16 vCPUs (Intel Xeon).", "r²SCAN+D3 single point with band energies, 2 runs (16 atoms, 20 k-points): 9 s (bands at 75 k-points) and 11 s (bands at 66 k-points) on 16 vCPUs.", "r²SCAN+D3 single point with band energies, 2 runs (16 atoms, 20 k-points, bands at 15 k-points): 24 to 29 s each on 4 vCPUs (Intel Xeon).", "s-dftd3, D3 dispersion energies at several volumes (16 atoms): 1 s on 4 vCPUs (AMD EPYC).", "Together these used 18 vCPU-minutes."]}}